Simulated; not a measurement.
{"formula": "Pu(BH4)3", "space_group": "Fm-3c", "property": "refractive index and optical absorption", "method": {"name": "r²SCAN by independent particles, moved to HSE06's gap, without excitons, local fields, phonons or spin–orbit coupling", "program": "dft", "known_error": "We have no test on magnets, and in our tests on 54 other crystals with direct gaps over 1.2 eV, it missed the refractive index measured below the gap by 3% on average."}, "notes": ["Spin–orbit coupling, which is left out, splits a partly filled f shell, and may change the gap and this spectrum markedly.", "The onsets share the error of HSE06's gap. We have no test on such magnets, and in our tests on four magnetic dioxides of actinides HSE06 missed the measured gap by 0.3 eV on average.", "The remaining notes are on the crystal's structure and ground state.", "A partly filled 5f shell has several states in r²SCAN, and a calculation can end in one that is up to 0.1 eV per atom above the lowest, with another gap and another ranking of the magnetic orders.", "r²SCAN puts the filled 5f levels of plutonium too high and the empty ones too low, so the real gap may be much wider than r²SCAN's.", "With spin–orbit coupling a gap in r²SCAN is usually too narrow, so it needn't be nearer the real one than the gap without.", "r²SCAN can choose the wrong magnetic order, or give one to a crystal that really has none."], "caution": "Some of these results are doubtful; see the notes after them.", "structure": {"cell": {"a": 11.292}, "sites": [["Pu", "8b", 0, 0, 0], ["B", "24c", 0.25, 0, 0], ["H", "96i", 0, 0.0902, 0.1894]], "relaxed_in": "r²SCAN", "starting_structure": "a guess, made by putting other elements into another crystal's structure, and relaxing or resizing it with learned potentials"}, "values": {"refractive_index_at_long_wavelengths": 1.6, "electronic_permittivity": 2.54, "refractive_index_at_589_nm": 1.62, "abbe_number": 27, "onset_of_direct_absorption_at_1_per_μm_eV": 3.46, "onset_above_band_gap_eV": 0.26, "onset_of_direct_absorption_at_10_per_μm_eV": 3.51, "direct_absorption_at_589_nm_per_μm": 0, "efficiency_of_an_ideal_solar_cell_0.5_μm_thick_by_direct_absorption_percent": 0.9}, "ground_state": {"method": "r²SCAN", "program": "dft", "energy_above_hull_meV_per_atom": 0, "magnetic_order": "antiferromagnetic"}, "notes_on_the_results": {"notes": ["Every transition is moved up by 2.47 eV, which makes the least direct gap 3.21 eV, as in HSE06. That is also its band gap, to within 0.02 eV.", "The transition across r²SCAN's least direct gap is forbidden or nearly so: its Kane energy 2|p|²/m is under 0.01 eV. No transition at that point up to 3.0 eV higher has a mean Kane energy of 1 eV.", "Some polarisation reaches 1 per μm at 3.45 eV, and each has done so by 4.86 eV. But they don't all reach it at once until 5.08 eV.", "Up to 10 eV, the mean ε₂, smoothed by 0.1 eV, has peaks of 0.82 at 3.5 eV, 1.0 at 5.3 eV, 1.0 at 6.7 eV and 2.6 at 9.2 eV.", "Sunlight (AM1.5G) offers 1.1 mA/cm² above the band gap of 3.20 eV, of which a film 500 nm thick on a mirror, with no reflection at its front, absorbs 0.3. With only the radiative loss of a perfect absorber with that gap, a film's efficiency would be 0.9%. That is as uncertain as the absorption near the edge.", "The shift exceeds the gap that it corrects, so the strength of the absorption near the edge is uncertain. Where that absorption is strong, the index is uncertain too, even at long wavelengths. In a magnet one shift for all transitions is crude, and those within an ion's own shell, which colour many such crystals, are missing. Its magnetic order, with its orbitals, has less symmetry than the given structure, and so adds to any difference between polarisations. Domains, or warmth, would average that part out. With Pu, spin–orbit coupling could lower the edge by anything from almost nothing to about 1.2 eV, and no value from this spectrum is corrected for that. If p, d or f levels of Pu form a band edge, spin–orbit coupling mixes them, which can brighten a weak or forbidden transition, though not one that parity forbids, and can shrink the spread between polarisations. r²SCAN misplaces the f levels of Pu, so the transitions from or to them are unreliable.", "The order of its spins splits polarisations that the given structure makes alike, so the spread of the onsets is unsure, and the birefringence may owe something to that order.", "The remaining notes are on the crystal's structure and ground state.", "The ground state's moments on plutonium are the spins alone, without the orbital moments that spin–orbit coupling brings. The real moments on plutonium, and their order, may be quite different, or they may vanish.", "In its magnetic order, a distortion shifts atoms by up to 0.03 Å, which is averaged out in the structure that is given."]}, "run_times": {"this_property": ["HSE06 single point with band energies, 2 runs (64 atoms, 18 k-points, bands at 4 k-points, spin-polarised): 7.7 to 11 min each on 32 vCPUs (Intel Xeon).", "PBEsol+U single point, 2 runs (64 atoms, 4 k-points, spin-polarised): 29 to 37 s each on 4 vCPUs (Intel Xeon).", "PBEsol+U search for the lowest filling of the orbitals (64 atoms, 4 k-points, spin-polarised, light settings): 5.2 min on 4 vCPUs (Intel Xeon).", "r²SCAN single point with independent-particle optics, 2 runs (64 atoms, 64 k-points, spin-polarised): 62 s (1 k-point for the optics, 126 empty bands) and 25 min (214 empty bands, k·p interpolation between the k-points) on 16 vCPUs (Intel Xeon).", "Together these used 17 vCPU-hours."]}}